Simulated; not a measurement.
{"step": "Hf(HN(CH3)2)CpN* → HfCpN* + HN(CH3)2*", "abbreviations": {"Cp": "cyclopentadienyl, C5H5"}, "face": "HfN(100)", "about": "Part of a network of reactions for the thermal atomic layer deposition of HfN on itself. The slab was cut from the crystal at rev-vdW-DF2's lattice (a = 4.529 Å), and is 6.9 Å thick, with its lowest 50% of atoms held and Hf and N outermost. In rev-vdW-DF2 it had the lowest surface energy of 6 endings with the film's own formula, of 6 low-index faces that aren't polar, each in its smallest cell. In rev-vdW-DF2's tests of this slab with Cl, CO and an adatom, a finer k-mesh than the energies' moved an energy of adsorption by up to 0.02 eV (1.1%), a wider cell (where the site was the same) by 0.01 eV (0.6%), and more held layers by 0.07 eV (3.0%), where the percentages are of those energies' mean size. Its low work function can bring the program's warning of density in the vacuum, but 7.5 Å more vacuum moved the energies of NH₃, NH₂ and Br by at most 0.001 eV (0.1% of their binding). Vibrations are taken on a rigid slab, so by the reduced mass the stretch of a bond to one of its N, other than H's, can be a quarter or more too low.", "method": "Plane-wave PAW DFT in our DFT code. rev-vdW-DF2 made the structures and vibrations, from starts that learned potentials proposed, and r²SCAN+rVV10, optB88-vdW and RPBE are single points on those structures. optB88-vdW is close kin to rev-vdW-DF2, so their agreement shows little, and RPBE has no dispersion, so it binds large fragments too weakly. A star marks what is adsorbed. Each fragment is alone in its cell on a clean face, where a film that grows is crowded and rough. Energies are electronic, with no zero-point energy unless they say so. The slab is Hf60N60, with its lowest 60 atoms held, in a cell of 1.54 nm² by 25 Å, with a dipole correction. Its k-mesh is 2×2 shifted for structures and 3×3 shifted for energies, which are extrapolated from a Gaussian smearing of 0.2 eV. Each energy had a search for lower electronic states. rev-vdW-DF2's also tested for a magnet, and the other methods have spin only where it found one. Wavenumbers are with the slab held still, so by the reduced mass the stretch of a bond to one of its atoms is too low, by up to about half where that atom is much the lighter. Reactants and products are each at their lowest found, and apart, from runs that aren't among those timed here. Atoms count as bonded within 1.22 times the sum of their covalent radii plus 0.1 Å, and hollows of different stacking aren't told apart.", "search": "The learned potential PET-MAD began 18 scans and 40 guesses with the bonds half made, and refined the lowest, which it also tried at 24 other places. Another learned potential climbed from 32 copies of the lowest tops. DFT tried 2 of the lowest paths, and a lower one may exist. Moves between sites and conformers are taken to be faster than the step. One calculator jumped between all these structures, which is the likely cause of any warning on its trajectory's energy.", "known_errors": ["Against 15 barriers of small molecules on Ru, Rh, Ir and NiAl, derived from measurements (three are those of functionals that match molecular beams, one of them RPBE), the mean absolute error was 0.41 eV (46% of the mean size) in rev-vdW-DF2, 0.50 (55%) in r²SCAN+rVV10, 0.35 (39%) in optB88-vdW and 0.16 (18%) in RPBE. On average rev-vdW-DF2 put the 7 from the gas 0.56 eV (77%) too low, the 5 splittings on the surface 0.29 eV (31%) too low and the 3 recombinations 0.28 eV (22%) too high. In rev-vdW-DF2, 29 differences between them of over 0.2 eV (0.87 on average) were 58% off, and 86% had the right sign. So rev-vdW-DF2 missed our pass mark (0.2 eV and 25%, with differences under 50% off and 85% right in sign). RPBE met it. Trends between faces are barely tested. No measured case had a halogen, a precursor or a large ligand, or was on Mo or a silicide.", "In all 26 whole reactions that were checked against tabulated enthalpies (of metal halides, carbonyls and RuO₄), all four methods put the way from the gaseous precursor to the film too far uphill, by a mean 1.6 to 1.9 eV a molecule (47% to 57% of the mean size). Their spread doesn't show this error, and how it's shared among the steps is unknown.", "A random 162 steps were searched again on PET-MAD alone, about three times as hard and from another seed. In rev-vdW-DF2 its top was over 0.1 eV lower (about 14% of a typical barrier) in 24, and that much higher in 11. Only 10 of the lower ones were converged saddles that lead to the products, and those were at most 0.5 eV lower.", "As a test of the program alone, VASP made r²SCAN+rVV10 single points on the same structures for 1099 steps of smaller fragments without spin. Its barriers differed from our DFT code's by a mean 0.004 eV (0.6% of their mean size), and by at most 0.03."], "outcome": "The top is a saddle that was converged on DFT's forces, with a negative curvature along its mode. DFT relaxations from its two sides gave the structures before and after it. Those could stop at 0.05 eV/Å, so either may be a shelf and no true minimum.", "top_above_the_reactants_eV": {"rev-vdW-DF2": 0.42, "r²SCAN+rVV10": 0.39, "optB88-vdW": 0.41, "RPBE": 0.64, "range": "0.25 eV, 54% of their mean size (0.03 eV without RPBE)"}, "reaction_energy_eV": {"rev-vdW-DF2": -0.31, "r²SCAN+rVV10": -0.45, "optB88-vdW": -0.37, "RPBE": -0.19, "range": "0.26 eV, 79% of their mean size (0.14 eV without RPBE)", "signs": "agree"}, "rates": {"about": "By transition-state theory, at kT/h over the highest in free energy of the top and the two sides, with no tunnelling, diffusion or count of equivalent paths. Where two fragments meet, a constant is per site, and is to be multiplied by both coverages. The adsorbate's atoms vibrate harmonically on a rigid slab, with imaginary modes and those under 50 cm⁻¹ raised to that, which understates the entropy of what is loosely bound.", "°C": [200, 300, 400], "forward": {"rev-vdW-DF2_zero_point_change_to_the_top_eV": -0.04, "rev-vdW-DF2_prefactor_over_the_top_at_300_°C_per_s": "4.4e+12", "log10_rate_constant_per_s": {"rev-vdW-DF2": [8.6, 9.3, 9.8], "r²SCAN+rVV10": [8.9, 9.6, 10.0], "optB88-vdW": [8.7, 9.4, 9.9], "RPBE": [6.2, 7.4, 8.2], "range": [2.7, 2.2, 1.8], "range_without_RPBE": [0.3, 0.3, 0.2]}}, "backward": {"rev-vdW-DF2_zero_point_change_to_the_top_eV": -0.03, "rev-vdW-DF2_prefactor_over_the_top_at_300_°C_per_s": "2.4e+12", "log10_rate_constant_per_s": {"rev-vdW-DF2": [4.9, 6.2, 7.2], "r²SCAN+rVV10": [3.8, 5.3, 6.4], "optB88-vdW": [4.4, 5.8, 6.8], "RPBE": [3.9, 5.4, 6.4], "range": [1.1, 0.9, 0.8], "range_without_RPBE": [1.1, 0.9, 0.8]}}}, "in_rev-vdW-DF2": {"apart": {"Hf(HN(CH3)2)CpN*": "Hf to 4 Hf and 1 N; C to 1 Hf; N to 1 Hf", "HfCpN*": "Hf to 4 Hf and 1 N; C to 1 Hf; N to 1 Hf", "HN(CH3)2*": "N to 1 Hf"}, "along_the_path": {"before": {"eV_against_the_top_on_the_structures_mesh": -0.36, "parting_Hf1–N6_Å": 2.37, "bonded": "Hf to 4 Hf and 1 N; C to 1 Hf; H to 1 Hf; N to 1 Hf"}, "top": {"eV_against_the_top_on_the_structures_mesh": 0.0, "parting_Hf1–N6_Å": 2.6, "bonded": "Hf to 4 Hf and 1 N; N to 1 Hf"}, "after": {"eV_against_the_top_on_the_structures_mesh": -0.48, "parting_Hf1–N6_Å": 3.36, "bonded": "Hf to 4 Hf and 1 N; N to 1 Hf (×2)"}}, "at_the_top": {"bonds_to_the_slab_Å": {"Hf1–N(s)": [2.23], "Hf1–Hf(s)": [3.01, 3.18, 3.3, 3.35], "N22–Hf(s)": [1.99]}, "own_bonds_Å": {"Hf1–N6": 2.6, "C2–N6": 1.49, "Hf1–H7": 2.32, "N6–C8": 1.48, "Hf1–C12": 2.44, "Hf1–C14": 2.59, "C12–C14": 1.44, "Hf1–C16": 2.62, "C14–C16": 1.41, "Hf1–C18": 2.54, "C16–C18": 1.43, "Hf1–C20": 2.44, "C12–C20": 1.44, "C18–C20": 1.42, "Hf1–N22": 1.92}, "bader_charge_e": -0.52, "bader_charges_e": {"Hf1": 1.71, "C2": 0.27, "N6": -1.04, "C8": 0.29, "C12": -0.27, "C14": -0.15, "C16": -0.15, "C18": -0.17, "C20": -0.14, "N22": -1.43}, "work_function_eV": {"clean": 2.87, "with_it": 2.7}, "d_band_centre_of_the_bonded_atoms_when_clean_eV": 1.44, "largest_move_of_a_slab_atom_Å": 0.35, "wavenumbers_cm-1": "128i 40 57 69 73 80 85 92 125 154 188 204 229 238 254 268 279 290 410 588 592 594 695 716 744 760 807 825 842 849 854 968 984 986 1018 1034 1036 1045 1091 1101 1187 1228 1266 1311 1339 1349 1369 1395 1397 1409 1425 1433 1443 1446 2894 2897 2950 2955 3008 3016 3028 3099 3109 3121 3131 3155", "structure_Å": "Hf1 0.00 0.00 2.20; C2 -2.27 2.64 3.07; H3 -3.04 3.05 2.40; H4 -1.28 3.06 2.84; H5 -2.56 2.89 4.11; N6 -2.22 1.17 2.87; H7 -1.61 0.84 3.65; C8 -3.53 0.54 3.12; H9 -4.28 1.01 2.47; H10 -3.86 0.69 4.17; H11 -3.48 -0.54 2.89; C12 1.58 -1.72 2.89; H13 2.41 -2.17 2.33; C14 0.33 -2.37 3.17; H15 -0.06 -3.26 2.67; C16 -0.32 -1.66 4.20; H17 -1.30 -1.89 4.62; C18 0.53 -0.58 4.61; H19 0.33 0.13 5.40; C20 1.71 -0.64 3.82; H21 2.55 0.05 3.88; N22 0.81 1.74 2.16; Hf(s) -2.10 1.14 -0.09; Hf(s) 1.08 1.97 0.20; Hf(s) -1.34 -2.03 -0.10; Hf(s) 1.85 -1.24 -0.07; N(s) -0.13 -0.02 -0.03"}}, "notes": ["Whatever has over nine atoms other than H is in a wider cell than the rest. Each energy is taken against its own cell's clean slab."], "run_times": ["a search for a fragment's poses with the learned potential PET-MAD (142 atoms): 1,302 s on 16 vCPUs (AMD EPYC).", "a search for a step's saddles with the learned potential PET-MAD (142 atoms): 3,972 s on 16 vCPUs (Intel Xeon).", "rev-vdW-DF2 search for a saddle and its ends in our DFT code, with the learned potential PET-MAD choosing the steps, 2 runs (142 atoms): 1,571 to 3,167 s each on 16 vCPUs (AMD EPYC, Intel Xeon).", "rev-vdW-DF2 relaxation of a slab in our DFT code (120 atoms): 125 s on 16 vCPUs (AMD EPYC).", "a run of our DFT code that needed more memory, 2 runs (120 to 142 atoms): 231 to 1,107 s each on 16 vCPUs (AMD EPYC, Intel Xeon).", "rev-vdW-DF2 single point on a slab in our DFT code, with a search for lower electronic states, 2 runs (120 to 142 atoms): 551 to 928 s each on 32 vCPUs (AMD EPYC).", "r²SCAN+rVV10 single point on a slab in our DFT code, with a search for lower electronic states, 2 runs (120 to 142 atoms): 899 to 1,784 s each on 16 vCPUs (Intel Xeon).", "optB88-vdW single point on a slab in our DFT code, with a search for lower electronic states, 2 runs (120 to 142 atoms): 219 to 322 s each on 16 vCPUs (AMD EPYC, Intel Xeon).", "RPBE single point on a slab in our DFT code, with a search for lower electronic states, 2 runs (120 to 142 atoms): 162 to 570 s each on 16 vCPUs (AMD EPYC, Intel Xeon).", "rev-vdW-DF2 single point on a slab in our DFT code, with a search for lower electronic states (120 atoms): 70 s on 16 vCPUs (AMD EPYC).", "searches for saddles and their ends with a learned potential, and not DFT (142 atoms): 33 s on one shared H100.", "rev-vdW-DF2 force constants of an adsorbate by finite differences in our DFT code, 4 runs (142 atoms): 1,283 to 1,942 s each on 16 vCPUs (AMD EPYC)."]}